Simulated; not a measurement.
{"title": "Dissociative adsorption, on bare Al(111): Pt(MeCp)Me₃ dissociates at its bond to Me", "sort": "dissociative adsorption", "process": "Steps of this sort occur in chemical vapour and atomic layer deposition. These molecules and this surface are one of many combinations that were calculated for comparison, and need not be a working process.", "equation": "Pt(MeCp)Me₃ → Pt(MeCp)Me₂* + Me*", "notation": "A star marks what is bound to the surface. MeCp is methylcyclopentadienyl and Me is methyl.", "surface": "bare Al(111)", "molecules": ["Pt(MeCp)Me₃, trimethyl(methylcyclopentadienyl)platinum"], "series": [{"series": "on several surfaces: Pt(MeCp)Me₃ dissociates at its bond to Me", "what_changes": "the surface", "here": "bare Al(111)"}], "method": {"slab": "The slab was cut from the bulk crystal, with 4 atomic layers. The lowest 2 are held at the bulk's places. The cell has r²SCAN+rVV10's own lattice constants. For this record DFT relaxed all but the 32 held atoms of the slab's 64 (Al₆₄), in a periodic cell of 11.28 by 11.28 Å at 120° (1.10 nm²) that is 27.5 Å high.", "dft": "Plane-wave PAW DFT in our DFT code, with a cutoff of 570 eV (around which the plane waves fade out), a 3×3 mesh of k-points centred on Γ, Gaussian smearing of 0.2 eV and a dipole correction. Each gas is one molecule in a box, at the same cutoff. Structures were converged on r²SCAN+rVV10's own forces, to 0.03 eV/Å unless a doubt says otherwise, by our optimiser, in which a learned potential only chooses the next point. Each energy is then a single point with a search for lower electronic states, magnetic ones included. The values in rev-vdW-DF2 and RPBE are such single points on r²SCAN+rVV10's structures, and not those methods' own minima or saddles. RPBE has no dispersion term, so can put a state that dispersion binds, as it does a large adsorbed molecule, far too high.", "search": "Paths were searched with the potential PET-MAD (PET-MAD-S 1.6, learned from r²SCAN without spin), with D3(BJ) added. From 6 choices of reacting atoms it relaxed 319 poses with the bonds half made, tried to climb from 40 of them to saddles, and drove the bonds from 20 other starts, and found 40 paths, repeats included. The choices were of these sorts: over one Al atom; with the molecule's Pt brought to an Al atom bonded to nine Al, and its C to an Al atom bonded to nine Al; with only the ligand brought to an Al atom bonded to nine Al. A second learned potential made 190 further searches for saddles and relaxed 200 poses of the adsorbed gas. 6 of the lowest paths were then tried in DFT. The record gives one that runs downhill from the gas if there is one, and otherwise the lowest, preferring those without side reactions. Each saddle has a negative curvature in DFT, and was followed down on both sides. A lower path, or another reaction altogether, may exist. Any barrier between the gas and the path's start wasn't searched for in DFT.", "zero_point_terms": "They are harmonic, from the vibrations of 6 atoms at and around the reacting bonds, with all the others held. Each is for r²SCAN+rVV10's own states, and needn't suit a method whose value is between others. None is given for a value whose free molecule isn't wholly among those atoms.", "warnings": "The optimiser's points go through the program's interface for dynamics, which can warn of a trajectory's energy whenever the search jumps to an unrelated structure. A real change of electronic state at a given structure shows against its single point, and is then listed as a doubt."}, "known_errors": ["This sort of step missed our check against measurements. Against 10 barriers from the gas to the dissociation of H₂, CH₄ and NH₃ on elemental metals, derived from experiments, r²SCAN+rVV10 was off by 0.34 eV on average (55% of their mean size), and too low in 9. Of 24 differences over 0.3 eV between those cases, r²SCAN+rVV10 had the right sign in 24, and was off by 0.26 eV (35%) on average. Most of the references are for a rigid face, where ours relaxes. That of H₂ on Ru is on the way in from the gas, where ours is a later saddle. No precursor was checked.", "In 97 random steps of this kind, searched with one potential, a second search with twice the tries found a path more than 0.1 eV lower, or one with no barrier, in 16, where barriers averaged 0.9 eV. Three slower ones hadn't ended, and neither search can find a mechanism that wasn't among its routes.", "On our structures, mostly of non-metals, VASP's single points repeated 133 of r²SCAN+rVV10's barriers to 0.008 eV on average (1% of their mean size), and 159 reaction energies to 0.012 eV (1%). A finer k-mesh moved such values by under 0.01 eV on average (under 1%), and by 0.17 eV at most.", "Energies are electronic ones, extrapolated to no smearing, with no zero-point, thermal or entropy terms and no spin–orbit coupling. They hold for this slab and coverage, and the slab's size wasn't varied for this case."], "doubts": ["Some of these results are doubtful; see the notes after them."], "reacting_bonds": {"site_and_mechanism": "over one Al atom", "bonds_to_break": ["Pt65–C79"], "pairs_that_the_search_drew_together": ["Pt65–Al51", "C79–Al51"]}, "outcome": "One saddle was found on the path.", "values": [{"quantity": "barrier", "definition": "The energy of the saddle less that of the path's start.", "eV": {"r²SCAN+rVV10": 0.22, "rev-vdW-DF2": 0.21, "RPBE": 0.15}, "agreement": "The slab's 2 methods with dispersion span 0.01 eV, or 5% of r²SCAN+rVV10's value.", "zero_point_term_to_add_eV": {"r²SCAN+rVV10": -0.04}}, {"quantity": "saddle's energy from the gas", "definition": "The energy of the saddle less that of the reactants apart. It's negative where the saddle lies below the gas's level.", "eV": {"r²SCAN+rVV10": -0.73, "rev-vdW-DF2": -0.86, "RPBE": 0.65}, "agreement": "The slab's 2 methods with dispersion agree on the sign, and span 0.13 eV, or 18% of r²SCAN+rVV10's value. RPBE, without dispersion, has the opposite sign to r²SCAN+rVV10."}, {"quantity": "reverse barrier, with further reactions", "definition": "The energy of the saddle less that of the path's end. It isn't that of the equation as written, since other bonds have changed too (in the path's end, Al54–C70, Al55–Pt65, Al56–Pt65, Al59–Pt65 and Al60–Pt65 formed, and Pt65–C66, Pt65–C67, Pt65–C69, Pt65–C70 and Pt65–C71 parted).", "eV": {"r²SCAN+rVV10": 2.08, "rev-vdW-DF2": 2.06, "RPBE": 1.81}, "agreement": "The slab's 2 methods with dispersion span 0.02 eV, or 1% of r²SCAN+rVV10's value.", "zero_point_term_to_add_eV": {"r²SCAN+rVV10": -0.02}}, {"quantity": "largest rise", "definition": "Each method's own largest rise from one state to a later one, between the reactants and the products, among the states that it calculated. In r²SCAN+rVV10 it's from the path's start to the saddle.", "eV": {"r²SCAN+rVV10": 0.22, "rev-vdW-DF2": 0.21, "RPBE": 0.65}, "agreement": "The slab's 2 methods with dispersion span 0.01 eV, or 5% of r²SCAN+rVV10's value.", "zero_point_term_to_add_eV": {"r²SCAN+rVV10": -0.04}}, {"quantity": "adsorption energy", "definition": "The energy of the path's start less that of the reactants apart. It's negative where the gas binds, before it reacts. In that state a ligand has slipped on its centre (Pt65–C66, Pt65–C67 and Pt65–C69 parted). Only places near the reacting sites were searched.", "eV": {"r²SCAN+rVV10": -0.95, "rev-vdW-DF2": -1.07, "RPBE": 0.5}, "agreement": "The slab's 2 methods with dispersion agree on the sign, and span 0.12 eV, or 13% of r²SCAN+rVV10's value. RPBE, without dispersion, has the opposite sign to r²SCAN+rVV10."}, {"quantity": "reaction energy, with further reactions", "definition": "The energy of the path's end less that of the reactants apart. It's negative where the step releases energy. The product is the minimum in which this path ends, and may not be the lowest. It isn't that of the equation as written, since other bonds have changed too (in the path's end, Al54–C70, Al55–Pt65, Al56–Pt65, Al59–Pt65 and Al60–Pt65 formed, and Pt65–C66, Pt65–C67, Pt65–C69, Pt65–C70 and Pt65–C71 parted).", "eV": {"r²SCAN+rVV10": -2.81, "rev-vdW-DF2": -2.92, "RPBE": -1.15}, "agreement": "The slab's 2 methods with dispersion agree on the sign, and span 0.11 eV, or 4% of r²SCAN+rVV10's value. RPBE, without dispersion, has the same sign as r²SCAN+rVV10."}, {"quantity": "reaction energy to the lowest product found", "definition": "The same equation's energy, to the lowest product of a separate search over sites and conformers, which a learned potential proposed and DFT relaxed. No path to that product was calculated. This case's series take this value. Its route or site, before it relaxed: with only the ligand brought to an Al atom bonded to nine Al. In it Al51 is bonded to C83, Al50, Al62, Al56, Al52, Al63 and Al55; Pt65 is bonded to C79, C87, C69, C70, C67, C71, Al59 and C66; C83 is bonded to H85, H84, H86 and Al51.", "eV": {"r²SCAN+rVV10": -1.31, "rev-vdW-DF2": -1.49, "RPBE": -0.24}, "agreement": "The slab's 2 methods with dispersion agree on the sign, and span 0.18 eV, or 14% of r²SCAN+rVV10's value. RPBE, without dispersion, has the same sign as r²SCAN+rVV10."}], "rate_constants": {"about": "log₁₀ of rates in s⁻¹ over one saddle at one site, by harmonic transition-state theory. Each takes its method's energies, and r²SCAN+rVV10's quantum vibrations of the atoms that the zero-point terms cover, with those under 50 cm⁻¹ raised to that. The spread is that of the methods with dispersion. It isn't the whole error, since tunnelling, other paths, anharmonic motion and the other atoms' entropy are left out. None is given where a barrier is too low for the theory, or from a molecule that the method binds by under 3kT. They haven't been checked against measurements, and aren't rates of growth or etching.", "tables": [{"of": "From the path's start over the saddle. The molecule can desorb instead, so this doesn't rank gases by how readily they react.", "rates": [{"celsius": 100, "log10_per_second": {"r²SCAN+rVV10": 10.5, "rev-vdW-DF2": 10.7, "RPBE": null}, "spread_in_decades": 0.2}, {"celsius": 200, "log10_per_second": {"r²SCAN+rVV10": 11.1, "rev-vdW-DF2": 11.2, "RPBE": null}, "spread_in_decades": 0.1}, {"celsius": 300, "log10_per_second": {"r²SCAN+rVV10": 11.5, "rev-vdW-DF2": 11.6, "RPBE": null}, "spread_in_decades": 0.1}, {"celsius": 400, "log10_per_second": {"r²SCAN+rVV10": 11.7, "rev-vdW-DF2": 11.9, "RPBE": null}, "spread_in_decades": 0.2}]}]}, "states": {"about": "All of these are r²SCAN+rVV10's, unless a key names another method. An atom's number is its place in the cell, and a bonded neighbour is any atom within about 1.3 times the sum of the covalent radii, which at a saddle can be a mere contact. Energies count from the surface before the step, with any arriving gas far away. An imaginary wavenumber is from DFT's curvature along a direction that the optimiser's model gave, so its size is a lower limit. Stiff vibrations are the harmonic ones above 1300 cm⁻¹, of the atoms around the reacting bonds alone. Bader's charges are left out where their basins were doubtful, and on a slab with covalent bonds between like atoms, where their signs can mislead. Löwdin's are on another scale, and are too positive by the electrons that their orbitals miss, as their mean shows. Where a molecule has no bound empty level, its LUMO is a state of its box. The dipole is the whole cell's, and is positive where its positive end is on top.", "in_order": [{"state": "the surface before the step", "is": "a minimum", "bonded_neighbours_Å": {"Al51": "9 Al at 2.82 to 2.83"}, "loewdin_charges_e": {"Al51": 0.05, "mean of all atoms": 0.05}, "work_function_eV": 4.14, "dipole_e_Å": 0.0}, {"state": "the arriving gas", "is": "a molecule of PtC₉H₁₆", "lengths_Å": {"Pt65–C79": 2.06}, "stiff_vibrations_per_cm": [1455, 1467, 3013, 3096, 3114], "bonded_neighbours_Å": {"Pt65": "8 C at 2.06 to 2.35", "C79": "H81 1.09, H82 1.09, H80 1.09, Pt65 2.06"}, "bader_charges_e": {"Pt65": 0.55, "C79": -0.07}, "loewdin_charges_e": {"Pt65": 1.03, "C79": -0.63, "mean of all atoms": 0.04}, "homo_lumo_gap_eV": {"r²SCAN+rVV10": 4.37}}, {"state": "the path's start", "is": "a minimum", "energy_eV": -0.95, "lengths_Å": {"Pt65–C79": 2.26, "Pt65–Al51": 2.65, "C79–Al51": 2.18}, "stiff_vibrations_per_cm": [1398, 1428, 2966, 3054, 3073], "bonded_neighbours_Å": {"Al51": "C79 2.18, Pt65 2.65, Al56 2.83, Al55 2.85, Al50 2.86, Al62 2.88, Al63 2.88, Al52 2.89, Al39 3.08", "Pt65": "C83 2.09, C87 2.13, C79 2.26, C70 2.28, Al56 2.58, Al55 2.64, Al51 2.65", "C79": "H81 1.09, H80 1.09, H82 1.10, Al51 2.18, Pt65 2.26"}, "loewdin_charges_e": {"Al51": 0.24, "Pt65": 0.84, "C79": -0.76, "mean of all atoms": 0.05}, "work_function_eV": 4.03, "dipole_e_Å": 0.04, "other_bonds_since_the_reactants": "Al55–Pt65 and Al56–Pt65 formed, and Pt65–C66, Pt65–C67 and Pt65–C69 parted"}, {"state": "the saddle", "is": "a saddle", "energy_eV": -0.73, "lengths_Å": {"Pt65–C79": 2.92, "Pt65–Al51": 3.12, "C79–Al51": 2.03}, "imaginary_wavenumber_per_cm": 78, "stiff_vibrations_per_cm": [1397, 1405, 2957, 3032, 3077], "bonded_neighbours_Å": {"Al51": "C79 2.03, Al50 2.87, Al55 2.88, Al56 2.88, Al52 2.89, Al63 2.89, Al62 2.89, Al39 3.16, Pt65 3.12", "Pt65": "C83 2.07, C87 2.12, C70 2.26, Al56 2.54, Al55 2.60, Al51 3.12", "C79": "H80 1.09, H82 1.10, H81 1.10, Al51 2.03"}, "loewdin_charges_e": {"Al51": 0.25, "Pt65": 0.77, "C79": -0.76, "mean of all atoms": 0.05}, "work_function_eV": 4.04, "dipole_e_Å": 0.03, "other_bonds_since_the_reactants": "Al55–Pt65 and Al56–Pt65 formed, and Pt65–C66, Pt65–C67 and Pt65–C69 parted"}, {"state": "the path's end", "is": "a minimum", "energy_eV": -2.81, "lengths_Å": {"Pt65–C79": 4.13, "Pt65–Al51": 4.08, "C79–Al51": 2.01}, "stiff_vibrations_per_cm": [1430, 1437, 3003, 3082, 3102], "bonded_neighbours_Å": {"Al51": "C79 2.01, Al62 2.80, Al52 2.81, Al55 2.84, Al63 2.86, Al50 2.91, Al56 2.96", "Pt65": "C87 2.13, C83 2.13, Al60 2.35, Al55 2.40, Al59 2.64, Al56 2.76", "C79": "H81 1.09, H82 1.09, H80 1.09, Al51 2.01"}, "loewdin_charges_e": {"Al51": 0.28, "Pt65": 0.6, "C79": -0.77, "mean of all atoms": 0.04}, "work_function_eV": 4.04, "dipole_e_Å": 0.0, "other_bonds_since_the_reactants": "Al54–C70, Al55–Pt65, Al56–Pt65, Al59–Pt65 and Al60–Pt65 formed, and Pt65–C66, Pt65–C67, Pt65–C69, Pt65–C70 and Pt65–C71 parted"}]}, "structures": {"about": "Positions in Å of the reacting groups and the atoms that hold them, with the vacuum along +z. The slab is periodic in its plane, so two bonded atoms may be printed a cell apart. The minima and saddles are r²SCAN+rVV10's.", "the path's start": "Al51 2.85 1.64 13.37; Al54 7.07 -0.82 12.85; Al55 5.68 1.62 13.05; Al56 4.24 4.09 13.11; Al59 8.48 1.63 12.88; Al60 7.11 4.10 12.79; Pt65 4.50 2.60 15.20; C66 4.32 0.25 17.99; C67 4.20 -0.82 17.03; C68 3.38 -2.05 17.21; C69 4.97 -0.50 15.95; C70 5.57 0.82 16.13; C71 5.16 1.21 17.49; H72 3.83 0.27 18.95; H73 2.31 -1.82 17.24; H74 3.61 -2.56 18.15; H75 3.54 -2.76 16.39; H76 5.19 -1.18 15.13; H77 6.61 0.97 15.84; H78 5.49 2.09 18.01; C79 2.50 1.60 15.52; H80 1.59 2.19 15.44; H81 2.80 1.63 16.57; H82 2.28 0.53 15.36; C83 6.22 3.65 15.76; H84 6.30 4.65 15.32; H85 7.15 3.10 15.56; H86 6.14 3.79 16.84; C87 3.49 4.37 15.82; H88 4.01 5.31 15.64; H89 2.46 4.45 15.48; H90 3.50 4.18 16.90", "the saddle": "Al51 2.83 1.63 13.44; Al54 7.09 -0.81 12.80; Al55 5.68 1.61 13.04; Al56 4.25 4.12 13.07; Al59 8.50 1.63 12.87; Al60 7.09 4.07 12.85; Pt65 5.06 2.96 15.18; C66 4.81 0.62 17.89; C67 4.80 -0.47 16.95; C68 4.03 -1.73 17.09; C69 5.64 -0.12 15.92; C70 6.16 1.23 16.13; C71 5.64 1.61 17.44; H72 4.24 0.64 18.82; H73 2.95 -1.55 17.03; H74 4.22 -2.21 18.05; H75 4.28 -2.44 16.29; H76 5.93 -0.79 15.12; H77 7.21 1.42 15.89; H78 5.91 2.50 17.99; C79 2.51 1.55 15.44; H80 1.65 2.20 15.67; H81 3.29 1.79 16.17; H82 2.24 0.51 15.65; C83 6.55 4.15 15.95; H84 6.62 5.11 15.42; H85 7.51 3.64 15.90; H86 6.29 4.35 16.99; C87 3.82 4.58 15.77; H88 4.24 5.57 15.63; H89 2.80 4.55 15.39; H90 3.78 4.35 16.84", "the path's end": "Al51 2.74 1.58 13.40; Al54 7.04 -0.95 13.15; Al55 5.50 1.45 12.76; Al56 4.42 3.99 13.03; Al59 8.34 1.68 12.99; Al60 7.17 4.28 12.75; Pt65 6.48 2.83 14.46; C66 4.51 -1.69 15.75; C67 5.24 -2.92 15.76; C68 4.68 -4.24 16.16; C69 6.58 -2.60 15.54; C70 6.71 -1.18 15.35; C71 5.39 -0.64 15.55; H72 3.44 -1.60 15.93; H73 3.71 -4.44 15.68; H74 4.51 -4.27 17.24; H75 5.36 -5.06 15.91; H76 7.40 -3.31 15.60; H77 7.61 -0.64 15.63; H78 5.15 0.42 15.58; C79 2.64 1.60 15.41; H80 1.75 2.14 15.73; H81 3.52 2.09 15.84; H82 2.58 0.59 15.82; C83 7.78 2.19 16.02; H84 8.08 3.08 16.57; H85 8.68 1.63 15.74; H86 7.17 1.56 16.68; C87 5.53 3.93 16.02; H88 6.21 4.74 16.28; H89 4.55 4.36 15.80; H90 5.43 3.26 16.88"}, "notes_on_the_results": {"doubts": ["By the path's end, Al54–C70, Al55–Pt65, Al56–Pt65, Al59–Pt65 and Al60–Pt65 formed, and Pt65–C66, Pt65–C67, Pt65–C69, Pt65–C70 and Pt65–C71 parted too. The equation doesn't show that, and the energies include it.", "Another proposed path, which might be lower, came to nothing in DFT. It reacted in another way first.", "One of the potential's lowest adsorbed complexes reacted as DFT relaxed it, by this step or another, so there may be a way with no barrier, or a deeper well before the saddle.", "The path starts where Pt65–C66, Pt65–C67 and Pt65–C69 parted already. No path up to there was converged, so a higher saddle may come first."]}, "run_times": ["search for the step's paths with the learned potential PET-MAD and D3(BJ) (90 atoms): 4,596 s on 16 vCPUs (Intel Xeon).", "first guesses at the step's saddles with the learned potential PET-MAD and D3(BJ) (90 atoms): 377 s on 16 vCPUs (AMD EPYC).", "searches for saddles and their ends with a learned potential, and not DFT, 3 runs (90 atoms): 41 to 533 s each on one shared H100.", "turning groups about their bonds, with no energies: 4 s on 4 vCPUs (Intel Xeon).", "relaxations with a learned potential, and not DFT, 2 runs (90 atoms): 36 to 45 s each on one shared H100.", "checks of the proposed structures with the learned potential PET-MAD and D3(BJ), 2 runs (90 atoms): 30 to 156 s each on 8 vCPUs (AMD EPYC).", "r²SCAN+rVV10 relaxation in our DFT code, with the learned potential PET-MAD choosing the steps, 7 runs (64 to 90 atoms): 89 to 245 s each on 16 vCPUs (AMD EPYC, Intel Xeon).", "r²SCAN+rVV10 single point in our DFT code, with a search for lower electronic states, 10 runs (64 to 90 atoms): 216 to 628 s each on 16 vCPUs (AMD EPYC, Intel Xeon, Intel Xeon 6975P-C).", "r²SCAN+rVV10 relaxation of a molecule in our DFT code, with the learned potential PET-MAD choosing the steps (26 atoms): 58 s on 8 vCPUs (AMD EPYC).", "r²SCAN+rVV10 single point of a molecule in our DFT code, with a search for lower electronic states (26 atoms): 50 s on 8 vCPUs (AMD EPYC).", "r²SCAN+rVV10 search for saddles and their ends in our DFT code, with the learned potential PET-MAD choosing the steps (90 atoms): 2,962 s on 16 vCPUs (AMD EPYC).", "search for the lowest product with the learned potential PET-MAD and D3(BJ) (90 atoms): 525 s on 16 vCPUs (AMD EPYC).", "rev-vdW-DF2 single point in our DFT code, with a search for lower electronic states, 2 runs (64 to 90 atoms): 136 to 206 s each on 16 vCPUs (AMD EPYC 9755, Intel Xeon).", "RPBE single point in our DFT code, with a search for lower electronic states, 2 runs (64 to 90 atoms): 59 to 89 s each on 16 vCPUs (AMD EPYC).", "rev-vdW-DF2 single point of a molecule in our DFT code, with a search for lower electronic states (26 atoms): 46 s on 8 vCPUs (AMD EPYC).", "RPBE single point of a molecule in our DFT code, with a search for lower electronic states (26 atoms): 22 s on 8 vCPUs (AMD EPYC).", "rev-vdW-DF2 single points on 3 structures in our DFT code, with a search for lower electronic states (90 atoms): 938 s on 16 vCPUs (Intel Xeon).", "RPBE single points on 3 structures in our DFT code, with a search for lower electronic states (90 atoms): 1,291 s on 16 vCPUs (Intel Xeon).", "r²SCAN+rVV10 force constants by finite differences in our DFT code, 4 runs (64 to 90 atoms): 96 to 1,068 s each on 16 vCPUs (AMD EPYC 9755, Intel Xeon).", "r²SCAN+rVV10 force constants by finite differences in our DFT code (26 atoms): 620 s on 8 vCPUs (AMD EPYC 9755)."]}